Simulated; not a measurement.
{"formula": "Tl2Pt3SnS6", "space_group": "P-3m1", "property": "spin–orbit splittings at the band edges", "method": {"name": "r²SCAN with spin–orbit coupling", "program": "dft", "known_error": "In our tests on 11 semiconductors with no atom heavier than tellurium, r²SCAN's split-off energies were typically 5% under the measured ones (in Carrier and Wei, arXiv:cond-mat/0403409), while its gaps are usually too narrow, and its spin splittings have had only one test against measurement (Sakano et al., arXiv:1205.3005)."}, "notes": ["The bands, and so the gap, were made self-consistent with spin–orbit coupling, with no atom moved.", "The crystal has an inversion, which with time reversal keeps every level twofold, so no band's spins are split.", "The remaining notes are on the crystal's structure and ground state.", "The gap in r²SCAN is typically 20 to 30% too narrow, by our tests."], "values": {"r²SCAN_gap_without_the_coupling_eV": 1.22, "r²SCAN_gap_with_the_coupling_eV": 1.16, "valence_top_at": "M", "conduction_bottom_at": "H", "valence_spin_splitting_meV": 0, "valence_spin_splitting_coefficient_α_eV_Å": 0, "conduction_spin_splitting_meV": 0, "conduction_spin_splitting_coefficient_α_eV_Å": 0}, "structure": {"cell": {"a": 7.273, "c": 6.17}, "sites": [["Tl", "2d", "1/3", "2/3", 0.3702], ["Pt", "3e", 0.5, 0, 0], ["Sn", "1a", 0, 0, 0], ["S", "6i", 0.1803, 0.8197, 0.8029]], "relaxed_in": "r²SCAN", "starting_structure": "a calculated one, made by putting other elements into a structure from the Materials Project or the Crystallography Open Database and relaxing it with the learned potential PET-OMat"}, "ground_state": {"method": "r²SCAN", "program": "dft", "energy_above_hull_meV_per_atom": 0, "magnetic_order": "none"}, "notes_on_the_results": {"notes": ["Without the coupling, neither edge is a threefold level that lies clear of the other bands, so no split-off energy is given."]}, "run_times": {"this_property": ["r²SCAN+SOC single point with band energies (12 atoms, 48 k-points, with a search for the band edges over many further k-points): 12 s on 16 vCPUs (Intel Xeon)."]}}